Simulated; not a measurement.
{"formula": "Sc3Co4Al", "space_group": "Pmmm", "property": "magnetocrystalline anisotropy and orbital moments", "method": {"name": "r²SCAN with spin–orbit coupling, in the projected form, by second variation, summed by tetrahedra", "program": "dft", "known_error": "On 20 ferromagnetic metals in our tests, given their measured structures and orders, it had the measured easy direction for 16 and the anisotropy constant within a factor of two for 10, but another order can reverse its sign. r²SCAN has no unique form for spins that can tilt. On 60 random magnets with small cells, in the DFT code but with smearing, older PAW data and coarser k-meshes, the spin–orbit part in its multicollinear form, which we trust less, differed from the projected form's by a median of 21%, and had the other sign for 6. In the projected form, second variation came within 10% of self-consistent runs for 56 of the 58 of those that had both."}, "notes": ["The anisotropy is for 0 K, and includes the dipolar energy. We haven't tested the orbital moments against measurements.", "The remaining notes are on the crystal's structure and ground state.", "r²SCAN puts the magnetic metals Cr, Fe and Co too low in energy beside many of their compounds, so one that has been made can seem unstable, most of all where that element is among its competing phases.", "r²SCAN can give a metal moments that are too large, or that the real one lacks, and can choose the wrong order."], "caution": "The crystal's structure or ground state is in some doubt; see the notes after the results.", "values": {"anisotropy_constant_MJ_per_m3": 0.14, "anisotropy_energy_meV_per_magnetic_atom": 0.024, "easy_axis": "c", "hard_axis": "a", "direction_is_clear_of_the_k_point_error": true, "orbital_moments_μB": {"spins along c": {"Co1": 0.039, "Co2": 0.052, "Co3": 0.044}, "spins along b": {"Co1": 0.043, "Co2": 0.043, "Co3": 0.043}}}, "structure": {"cell": {"a": 3.028, "b": 4.347, "c": 8.746}, "sites": [["Sc", "1a", 0, 0, 0], ["Sc", "2r", 0, 0.5, 0.2582], ["Co", "1f", 0.5, 0.5, 0], ["Co", "1h", 0.5, 0.5, 0.5], ["Co", "2s", 0.5, 0, 0.2646], ["Al", "1c", 0, 0, 0.5]], "relaxed_in": "r²SCAN", "starting_structure": "a calculated one from the Alexandria database"}, "ground_state": {"method": "r²SCAN", "program": "dft", "energy_above_hull_meV_per_atom": 49, "magnetic_order": "antiferromagnetic"}, "notes_on_the_results": {"notes": ["In the calculated order, spins are parallel out to 2.99 Å, and opposed in all of the Co1–Co1 pairs at 3.03 Å and in all of the Co2–Co2 pairs at 3.03 Å. An element's sites are numbered as they come in the structure. The real crystal's pattern can be another.", "Spin–orbit coupling is added to the collinear state by second variation. In r²SCAN the spin moments within atomic spheres are Co1 ±1.14, Co2 ±1.07, Co3 ±1.14 μB.", "The easiest direction is c. Spins along b cost 0.0243 meV per magnetic atom more, and along a, the hardest, 0.1072. The barrier between the first two is K = 0.135 MJ/m³, to within about 0.009 from the k-points and how they are summed.", "In meV per magnetic atom, the energy along b less that along c is made of +0.0232 from spin–orbit coupling in second variation with smearing, +0.0009 from removing the smearing and +0.0001 from the dipolar fields between the atoms (without a sample's shape). Half the change in each element's spin–orbit energy is Sc −0.0019, Co +0.0245, Al +0.0004. That splits what two elements cause together equally between them, and would add up to the first part if second order were exact.", "Orbital moments are means over a site's atoms, projected on orthogonalised (Löwdin) atomic orbitals, in second variation, and positive where parallel to the atom's spin.", "The dipolar part is summed over the spin density of the run without spin–orbit coupling. It leaves out each atom's field on itself, taking an atom to be all the points that lie nearest to it. With touching spheres as the atoms, it would be +0.0002 meV per magnetic atom, in place of +0.0001.", "In its projected form, r²SCAN sees the spin density only along the direction that is being tested, so a tilt of the spins away from that direction has no exchange field.", "The finest k-mesh has 1,728 points. The directions' energies are summed on it by tetrahedra, which have no smearing but converge more slowly with the k-mesh. The density, the spin and orbital moments and the elements' shares have a Gaussian smearing of 0.1 eV. The PAW data and the cutoff, of 561 eV, are the defaults of the DFT code.", "The remaining notes are on the crystal's structure and ground state.", "Against the structure on which the magnetic orders were first compared, the lowest one's relaxation strains the crystal by up to 2.9%."]}, "run_times": {"this_property": ["r²SCAN single point (16 atoms, 216 k-points, spin-polarised): 46 s on 8 vCPUs (Intel Xeon).", "NumPy and SciPy, dipolar sum over the spin density: 7 s on 8 vCPUs (Intel Xeon).", "r²SCAN single point with force-theorem magnetic anisotropy, continued from the converged state (16 atoms, 216 k-points, 1,728-point k-mesh for the non-self-consistent bands, spin-polarised): 7.3 min on 8 vCPUs (Intel Xeon).", "Together these used 66 vCPU-minutes."]}}